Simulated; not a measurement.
{"formula": "CsRb2K2P4", "space_group": "C2/m", "property": "magnetic ground state among collinear orders", "method": {"name": "r²SCAN+rVV10", "program": "dft", "known_error": "On insulators without a U in our tests, it told rightly whether a magnet has a net moment or is an antiferromagnet in 124 of 135, missed measured ordered moments by 0.4 μB on average, and gave an order to 9 of 22 that really have none. Its competing phases and elements may have used any of our builds. Put on one zero, their energies agreed within 0.13 meV per atom in nine of ten, but about one magnetic run in fifty ended in another state."}, "notes": ["The moments are spins alone, and a site's is that within a sphere whose radius is about 0.4 of its atom's shortest bond.", "A label such as P1 counts that element's sites, in the structure's order."], "caution": "Some of these results are doubtful; see the notes after them.", "values": {"magnetic_order": "antiferromagnetic", "kind_of_order_is_decided_in_this_method": true, "net_moment_μB_per_formula_unit": 0.0, "site_moments_μB": {"P1": [0.09, -0.09], "P2": [0.04, -0.04]}, "list_of_orders": [{"order": "the ground state's order", "energy_meV_per_magnetic_atom": -14.6}, {"order": "parallel spins", "energy_meV_per_magnetic_atom": 0}, {"order": "no moments", "energy_meV_per_magnetic_atom": 3.5}]}, "structure": {"cell": {"a": 11.254, "b": 5.329, "c": 10.448, "beta": 117.99}, "sites": [["Cs", "2a", 0, 0, 0], ["Rb", "4i", 0.2476, 0, 0.8306], ["K", "4i", 0.1185, 0, 0.4202], ["P", "4i", 0.4086, 0, 0.3925], ["P", "4i", 0.4632, 0, 0.2177]], "relaxed_in": "r²SCAN+rVV10", "starting_structure": "a calculated one from the Open Quantum Materials Database"}, "ground_state": {"method": "r²SCAN+rVV10", "program": "dft", "energy_above_hull_meV_per_atom": 6}, "notes_on_the_results": {"notes": ["By their coarse meshes of k-points, the list's energies can be several meV off.", "Spins are parallel out to 2.22 Å, and opposed in all of the P1–P1 pairs at 5.33 Å and in half at 5.69 Å. The spins form alternating (1 1 −1) layers, 4.6 Å apart.", "This is the lowest state found from seven collinear starts. The list's distances and energies, per magnetic atom, are from rougher runs with fewer k-points, on the structure relaxed from parallel spins. With the full k-points, and relaxed only where that promised a gain, this state lies 14.7 meV per magnetic atom below parallel spins. Relaxing this order promised next to no gain, so its structure is the one to which the parallel start relaxed. Most of the moment lies outside the spheres of the atoms that count as magnetic, so these energies aren't couplings between those atoms' spins. The atoms that count as magnetic here are half of the P.", "In r²SCAN+rVV10, a gap as narrow as this crystal's is often half the real one, or less."]}}